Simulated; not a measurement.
{"formula": "Rb3TlSb2", "space_group": "Ibam", "property": "Bader charges", "method": {"name": "r²SCAN+rVV10, with Bader's analysis of the density", "program": "our DFT code", "known_error": "In our tests on over 100 crystals, our DFT code's and VASP's mean charges of an element differed by 0.01 e in the median, and by about 0.3 e at most, in perchlorates, where our DFT code's match a calculation with all the electrons."}, "notes": ["A Bader charge is not an oxidation state: in a salt it's usually smaller, and in an alloy it also counts how the atoms share the space.", "Our own script averages the atoms' charges, and gives any maximum of the density on a bond between two like atoms of a non-metal or metalloid to those atoms.", "The values leave out spin–orbit coupling.", "The remaining notes are on the crystal's structure and ground state.", "Without spin–orbit coupling, a narrow gap in r²SCAN+rVV10 of a compound of Sb, Te, Hg or Tl can be too wide as well as too narrow.", "With spin–orbit coupling a gap in r²SCAN+rVV10 is usually too narrow, so it needn't be nearer the real one than the gap without."], "structure": {"cell": {"a": 8.638, "b": 15.672, "c": 7.676}, "sites": [["Rb", "4a", 0, 0, 0.25], ["Rb", "8j", 0.2054, 0.329, 0], ["Tl", "4b", 0.5, 0, 0.25], ["Sb", "8j", 0.193, 0.6, 0]], "relaxed_in": "r²SCAN+rVV10", "starting_structure": "a calculated one from the Alexandria database"}, "values": {"mean_charges_e": {"Rb": 0.73, "Tl": 0.05, "Sb": -1.12}, "mean_basin_volumes_Å3": {"Rb": 33.9, "Tl": 29.8, "Sb": 60.7}}, "ground_state": {"method": "r²SCAN+rVV10", "program": "our DFT code", "energy_above_hull_meV_per_atom": 28, "magnetic_order": "none"}, "notes_on_the_results": {"notes": ["The basins leave out 3% of the cell, where the density is under 0.001 electrons per bohr³."]}, "run_times": {"this_property": ["Our DFT code, r²SCAN+rVV10 single point with Bader charges (12 atoms, 75 k-points): 64 s on 4 vCPUs (Intel Xeon)."]}}